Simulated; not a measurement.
{"formula": "CsInCl3", "space_group": "I4/m", "property": "the band gap in the modified Becke–Johnson potential, a semilocal stand-in for a hybrid", "method": {"name": "the mBJ potential, starting from the crystal as relaxed in r²SCAN+rVV10", "program": "VASP 6.6.1", "run_in": "mBJ", "in_general": "Tran and Blaha's potential (2009) is made for gaps. It is self-consistent on the ground state's structure and magnetic order, without spin–orbit coupling. In our tests against measured gaps, it erred by 0.2 eV without bias for 29 common s–p semiconductors, where r²SCAN was 0.55 too low. mBJ averaged 0.7 too low for wide-gap insulators, 0.4 for empty d shells and 1.3 for copper(I). Open d shells can be far off. VASP gives the potential and its levels, and our own scripts find the band edges.", "caveats": ["The authors of mBJ fitted its two parameters to the measured band gaps of 23 solids, and this crystal may have been among them."]}, "structure": {"cell": {"a": 16.86, "c": 10.983}, "sites": [["Cs", "4d", 0, 0.5, 0.25], ["Cs", "16i", 0.1095, 0.2113, 0.2206], ["In", "2a", 0, 0, 0], ["In", "2b", 0, 0, 0.5], ["In", "8h", 0.0915, 0.6927, 0], ["In", "8h", 0.2451, 0.4165, 0], ["Cl", "4e", 0, 0, 0.2704], ["Cl", "8h", 0.048, 0.8358, 0], ["Cl", "8h", 0.0513, 0.3523, 0], ["Cl", "8h", 0.1368, 0.5521, 0], ["Cl", "8h", 0.2349, 0.7394, 0], ["Cl", "8h", 0.3631, 0.5619, 0], ["Cl", "16i", 0.0929, 0.698, 0.2328]], "relaxed_in": "r²SCAN+rVV10", "starting_structure": "a calculated one from the Open Quantum Materials Database"}, "values": {"band_gap_in_mBJ_in_eV": 2.29, "excess_of_the_least_direct_gap_over_the_band_gap_in_mBJ_in_eV": 0.05}, "notes_on_the_results": {"notes": ["Band gap in mBJ, by VASP, on the structure that r²SCAN+rVV10 gave: 2.29 eV, indirect, from the zone-boundary point k = (0.5, 0.5, 0) to the zone-boundary point k = (0.5, 0, 0.5). The least direct gap is 2.34 eV, at the zone-boundary point k = (0.5, 0, 0.5). Here k is in the reciprocal axes of the conventional cell.", "The potential's strength c, which follows from the cell's mean of |∇ρ|/ρ, is 1.34. Becke and Johnson's own potential has c = 1.", "Band gap in r²SCAN+rVV10 itself, by our DFT code in the ground state: 2.09 eV, indirect, from the zone-boundary point k = (0.5, 0.5, 0) to the zone-boundary point k = (0.5, 0, 0.5)."]}, "run_times": {"this_calculation": ["VASP, mBJ ground state and band-edge search (50 atoms, 3×3×3 k-mesh): 3.5 h on 16 vCPUs (AMD EPYC)."]}}